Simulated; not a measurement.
{"formula": "TlUBr4", "space_group": "C2/c", "property": "magnetic ordering temperature, exchange couplings and magnons", "method": {"name": "r²SCAN+U (U = 1 eV on uranium) fit to collinear orders' energies, with a classical Monte Carlo", "program": "The DFT code and UppASD 6.0.2", "known_error": "Our tests had too few crystals with such spins to give its error."}, "notes": ["These values belong to the calculated collinear order, which may well not be the real one, and another order would have others.", "The couplings are from the energies of collinear orders, with the relaxed crystal held. 10 runs were made, in cells of up to 24 atoms. The k-meshes have 24 to 48 points.", "The Curie–Weiss temperature is much rougher than an ordering temperature, and can have the wrong sign where couplings compete.", "With the same couplings, quantum spins S would have mean-field and Curie–Weiss temperatures (S + 1)/S times as large as these classical ones.", "With a U the couplings and magnons may still be too strong. Classical spins order too low, which can hide that in the temperature.", "The remaining notes are on the crystal's structure and ground state.", "The ground state's moments on uranium are the spins alone, without the orbital moments that spin–orbit coupling brings. The real moments on uranium, and their order, may be quite different, or they may vanish.", "The ground state's two gaps alone don't show whether spin–orbit coupling has inverted the bands.", "In our tests on UO₂, CeO₂ and CeF₃, the gap in r²SCAN+U was about 1 to 3 eV too narrow (against the measured gaps in Chen and Kaltsoyannis, J. Phys. Chem. C 126, 11426, 2022; Lukens et al., Chemical Science, 2023; and Itoh et al., Journal of Luminescence, 2009).", "r²SCAN+U can choose the wrong magnetic order, or give one to a crystal that really has none."], "caution": "Some of these results are doubtful; see the notes after them.", "values": {"curie_temperature_K": null}, "structure": {"cell": {"a": 9.739, "b": 14.146, "c": 7.108, "beta": 121.71}, "sites": [["Tl", "4e", 0, 0.1354, 0.25], ["U", "4e", 0, 0.5013, 0.25], ["Br", "8f", 0.098, 0.3358, 0.5681], ["Br", "8f", 0.218, 0.0586, 0.7935]], "relaxed_in": "r²SCAN+U (U = 1 eV on uranium)", "starting_structure": "a calculated one from the Alexandria database"}, "ground_state": {"method": "r²SCAN+U", "program": "dft", "energy_above_hull_meV_per_atom": 80, "magnetic_order": "ferromagnetic", "kind_of_order_is_decided_in_this_method": false}, "notes_on_the_results": {"notes": ["Because of the f moments of U, none of the figures below is given as a value.", "They are fitted to E = −Σ J e·e over pairs of unit vectors, so a positive J favours parallel spins. There are 3 couplings, out to 8.2 Å, which take in those of longer bonds. Of the couplings, 1 is too small to tell from none, and taken as none. The fit misses the energies by 0.03 meV per spin, where those energies span 90 meV per spin. The spins are U 3.0 μB, by the orders' net moments. Spin–orbit coupling is left out, and the functional describes the f moments of U badly, so what follows may be far from the truth.", "The chief couplings in meV, each with the first atom's number of such neighbours: U–U +45.0 (2 at 3.55 Å), +7.0 (2 at 7.11 Å).", "All of one atom's couplings add up to: U +104 meV.", "In the model this order is stable against every small turn, so no spiral, canting or other order lies lower.", "In a classical Monte Carlo (UppASD) it orders at 13 K, against 402 K in mean field. Its couplings of over a twentieth of the strongest join the spins only into chains. The Monte Carlo's figure then rests on what little holds the order together, and on the shape of the sample that was simulated, so it isn't given as a value. Whether and where the real crystal orders would also depend on quantum fluctuations and on the anisotropy, which is left out. The Curie–Weiss temperature is +402 K for these classical spins.", "Magnons, by UppASD's linear spin-wave theory without anisotropy: their band is 120 meV wide, and some spins twist almost freely, at least in one direction, so no stiffness is given for the long waves.", "The remaining notes are on the crystal's structure and ground state.", "The magnetic order is undecided, since the lowest states are too close to rank with confidence."]}, "run_times": {"this_property": ["r²SCAN+U single point, 2 runs (12 atoms, 48 k-points, spin-polarised): 95 s to 3.1 min each on 4 vCPUs (Intel Xeon).", "r²SCAN+U single point, 8 runs (24 atoms, 24 k-points, spin-polarised): 58 s to 1.9 min each on 16 vCPUs (Intel Xeon), summing to 11 min.", "UppASD, classical Heisenberg Monte Carlo temperature scan with the model's ground state and spin waves (2 spins and 4 couplings per cell, supercells of some thousands of spins): 17 s on 16 vCPUs (Intel Xeon).", "Together these used 3.4 vCPU-hours."]}}